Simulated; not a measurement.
{"formula": "Ba3(BO3)2", "space_group": "Pnnm", "property": "orbital make-up of the electronic states", "method": {"name": "r²SCAN, with Löwdin's projections of the states", "program": "our DFT code", "known_error": "In our tests on 61 crystals, our DFT code and VASP agreed within 0.05 eV on a centre and 1 point on a share nine times in ten, but another choice of orbitals often changes a share by 10 to 60% of itself, and typically moves a centre by 0.1 eV, or by 0.3 for an early metal's d and 0.7 for a metal's p."}, "notes": ["Our DFT code projects the states on free atoms' orbitals, made orthogonal by Löwdin's method, and our own script averages over energy, so counts and shares are approximate.", "A shell's centre is the mean energy of the middle 80% of its filled states, over all its element's atoms, and its marks are the means around their 10% and 90% points. Its count includes its share of the bonds, so a formally empty shell has one too.", "What a shell has below the lowest energy that is counted, as in the 2s bands of N, O and F, is left out, so its count can be short.", "Energies are from the valence-band top, and states are counted down to −12 eV, or −17 for Ba 5p. A shell may have gaps between its marks, so its centre is a mean and needn't be a level. Weight in a distant band can pull a mark far out, and the centre too.", "The shares of the highest filled and the lowest empty state are means over any states that are degenerate with them. Those within 0.3 eV can differ, since a flatter band nearby can outweigh that state.", "The rest of the states lies in shells that aren't named, such as most elements' outer s, or in no orbital, as between the atoms. At the lowest empty state it is so large that the named shells are a poor description. Most metals' empty p shells aren't projected on, so their neighbours' counts and shares take in part of that weight.", "The empty d shell of Ba is projected on for the shares, and not for the counts.", "The d shell of Ba is wide enough to take in part of the neighbours' states, so its weight in the filled states can be too high.", "These states are calculated without spin–orbit coupling, which would split Ba 5p.", "The remaining notes are on the crystal's structure and ground state.", "The gap in r²SCAN is typically 20 to 30% too narrow, by our tests."], "caution": "The crystal's structure or ground state is in some doubt; see the notes after the results.", "values": {"filled_shells": {"Ba 5p": {"electrons_per_atom": 5.9, "centre_eV": -11.0, "lower_mark_eV": -11.4, "upper_mark_eV": -9.9}, "B 2p": {"electrons_per_atom": 1.1, "centre_eV": -3.86, "lower_mark_eV": -5.0, "upper_mark_eV": -3.2}, "O 2p": {"electrons_per_atom": 5.2, "centre_eV": -2.31, "lower_mark_eV": -4.9, "upper_mark_eV": -0.5}}, "shares_within_0.3_eV_of_the_valence_band_top_percent": {"O 2p": 94, "Ba 5d": 3, "the rest": 3}, "shares_within_0.3_eV_of_the_conduction_band_bottom_percent": {"Ba 5d": 58, "O 2p": 4, "B 2p": 1, "the rest": 37}, "shares_of_the_highest_filled_state_percent": {"O 2p": 96, "the rest": 4}, "shares_of_the_lowest_empty_state_percent": {"Ba 5d": 27, "O 2p": 2, "the rest": 71}}, "structure": {"cell": {"a": 5.157, "b": 7.095, "c": 10.273}, "sites": [["Ba", "2a", 0, 0, 0], ["Ba", "4f", 0, 0.5, 0.1887], ["B", "4g", 0.4762, 0.2661, 0], ["O", "4g", 0.2648, 0.6849, 0], ["O", "8h", 0.1534, 0.7327, 0.3831]], "relaxed_in": "r²SCAN", "starting_structure": "a calculated one from the Materials Project"}, "ground_state": {"method": "r²SCAN", "program": "our DFT code", "energy_above_hull_meV_per_atom": 71, "magnetic_order": "none"}, "notes_on_the_results": {"notes": ["The highest energy at which Ba 5p holds most of the states is −10.59 eV, and the next band begins 5.00 eV above that.", "The remaining notes are on the crystal's structure and ground state.", "The crystal lies 71 meV per atom above another structure of this formula, one from our own calculations in space group C2/c."]}, "run_times": {"this_property": ["Our DFT code, r²SCAN single point with density of states, 2 runs (22 atoms, 60 k-points, 528-point k-mesh for the density of states): 68 to 86 s each on 16 vCPUs (Intel Xeon).", "Of these, the runs added for the analysis of the shells (methods run: r²SCAN) used 23 vCPU-minutes.", "Of these, the runs added for the analysis of the band edges (methods run: r²SCAN) used 18 vCPU-minutes.", "A calculation may also rest on runs that weren't added for it."]}}